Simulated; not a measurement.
{"series": "O replaced by S, on bare α-MoO₃(010)", "what_changes": "the coverage", "about": "These values are gathered from the members' own records, and the series may have further members that aren't given here. A pair of members is compared in the methods that have both. The methods disagree on it if two put it in opposite orders, each by more than any stated margin, and it's otherwise too close to tell if one is within that margin. Signs are counted likewise. A percentage is null where the mean size is within the margin. Agreement between methods doesn't show that they're right.", "quantities": [{"quantity": "the mean energy of O(surface) + H₂S(g) → S(surface) + H₂O(g), in eV", "methods_and_checks": ["r²SCAN+rVV10, on the lowest structures that a search on learned potentials and DFT's relaxations found. A mean or a change counts from the starting surface. RPBE, rev-vdW-DF2 and HSE06 are single points on the r²SCAN+rVV10 structures and lattice, and of those only rev-vdW-DF2 has dispersion. The cell keeps the untreated lattice, so a modified layer can be strained. Energies have no zero-point, thermal or spin–orbit terms, and none is a barrier. These values haven't been checked against measurements."], "members": [{"member": "0.8 per nm², or 1/9 for each (1×1) cell of the unreconstructed face", "note": "The added atoms lie on the surface, and break none of its back bonds.", "r²SCAN+rVV10": -0.11, "RPBE": 0.06, "rev-vdW-DF2": -0.14, "HSE06": -0.06}, {"member": "1.5 per nm², or 2/9 for each (1×1) cell of the unreconstructed face", "note": "The added atoms lie on the surface, and break none of its back bonds.", "r²SCAN+rVV10": -0.13, "RPBE": 0.05, "rev-vdW-DF2": -0.15, "HSE06": -0.07}, {"member": "3.1 per nm², or 4/9 for each (1×1) cell of the unreconstructed face", "note": "The added atoms lie on the surface, and break none of its back bonds.", "r²SCAN+rVV10": -0.13, "RPBE": 0.06, "rev-vdW-DF2": -0.15, "HSE06": -0.06}, {"member": "5.4 per nm², or 7/9 for each (1×1) cell of the unreconstructed face", "note": "The added atoms lie on the surface, and break none of its back bonds.", "r²SCAN+rVV10": -0.12, "RPBE": 0.08, "rev-vdW-DF2": -0.15, "HSE06": -0.05}, {"member": "7.0 per nm², or 1 for each (1×1) cell of the unreconstructed face", "note": "The added atoms lie on the surface, and break none of its back bonds.", "r²SCAN+rVV10": -0.12, "RPBE": 0.09, "rev-vdW-DF2": -0.15, "HSE06": -0.05}], "agreement": {"margin": 0.03, "all methods": {"on_each_member's_sign": {"agree": 0, "disagree": 5}, "on_each_pair's_order": {"agree": 0, "disagree": 0, "too_close_to_tell": 10}}, "RPBE against r²SCAN+rVV10": {"on_each_member's_sign": {"agree": 0, "disagree": 5}, "on_each_pair's_order": {"agree": 0, "disagree": 0, "too_close_to_tell": 10}, "mean_difference": 0.19, "mean_absolute_difference_as_percent_of_the_mean_size": 155.7, "mean_absolute_difference_in_changes_between_members_as_percent_of_their_mean_size": null}, "rev-vdW-DF2 against r²SCAN+rVV10": {"on_each_member's_sign": {"agree": 5, "disagree": 0}, "on_each_pair's_order": {"agree": 0, "disagree": 0, "too_close_to_tell": 10}, "mean_difference": -0.026, "mean_absolute_difference_as_percent_of_the_mean_size": 21.3, "mean_absolute_difference_in_changes_between_members_as_percent_of_their_mean_size": null}, "HSE06 against r²SCAN+rVV10": {"on_each_member's_sign": {"agree": 5, "disagree": 0}, "on_each_pair's_order": {"agree": 0, "disagree": 0, "too_close_to_tell": 10}, "mean_difference": 0.064, "mean_absolute_difference_as_percent_of_the_mean_size": 52.5, "mean_absolute_difference_in_changes_between_members_as_percent_of_their_mean_size": null}}}, {"quantity": "the rise of the vacuum level over the slab's inside, in eV", "methods_and_checks": ["r²SCAN+rVV10, on the lowest structures that a search on learned potentials and DFT's relaxations found. A mean or a change counts from the starting surface. RPBE, rev-vdW-DF2 and HSE06 are single points on the r²SCAN+rVV10 structures and lattice, and of those only rev-vdW-DF2 has dispersion. The cell keeps the untreated lattice, so a modified layer can be strained. Energies have no zero-point, thermal or spin–orbit terms, and none is a barrier. These values haven't been checked against measurements."], "members": [{"member": "0.8 per nm², or 1/9 for each (1×1) cell of the unreconstructed face", "r²SCAN+rVV10": -0.2, "RPBE": -0.18, "rev-vdW-DF2": -0.21, "HSE06": -0.23}, {"member": "1.5 per nm², or 2/9 for each (1×1) cell of the unreconstructed face", "r²SCAN+rVV10": -0.35, "RPBE": -0.32, "rev-vdW-DF2": -0.37, "HSE06": -0.4}, {"member": "3.1 per nm², or 4/9 for each (1×1) cell of the unreconstructed face", "r²SCAN+rVV10": -0.61, "RPBE": -0.56, "rev-vdW-DF2": -0.63, "HSE06": -0.7}, {"member": "5.4 per nm², or 7/9 for each (1×1) cell of the unreconstructed face", "r²SCAN+rVV10": -0.84, "RPBE": -0.78, "rev-vdW-DF2": -0.89, "HSE06": -0.97}, {"member": "7.0 per nm², or 1 for each (1×1) cell of the unreconstructed face", "r²SCAN+rVV10": -0.94, "RPBE": -0.87, "rev-vdW-DF2": -0.99, "HSE06": -1.09}], "agreement": {"margin": 0.03, "all methods": {"on_each_member's_sign": {"agree": 5, "disagree": 0}, "on_each_pair's_order": {"agree": 10, "disagree": 0}}, "RPBE against r²SCAN+rVV10": {"on_each_member's_sign": {"agree": 5, "disagree": 0}, "on_each_pair's_order": {"agree": 10, "disagree": 0}, "mean_difference": 0.046, "mean_absolute_difference_as_percent_of_the_mean_size": 7.8, "mean_absolute_difference_in_changes_between_members_as_percent_of_their_mean_size": 6.6}, "rev-vdW-DF2 against r²SCAN+rVV10": {"on_each_member's_sign": {"agree": 5, "disagree": 0}, "on_each_pair's_order": {"agree": 10, "disagree": 0}, "mean_difference": -0.03, "mean_absolute_difference_as_percent_of_the_mean_size": 5.1, "mean_absolute_difference_in_changes_between_members_as_percent_of_their_mean_size": 5.6}, "HSE06 against r²SCAN+rVV10": {"on_each_member's_sign": {"agree": 5, "disagree": 0}, "on_each_pair's_order": {"agree": 10, "disagree": 0}, "mean_difference": -0.09, "mean_absolute_difference_as_percent_of_the_mean_size": 15.3, "mean_absolute_difference_in_changes_between_members_as_percent_of_their_mean_size": 16.2}}}, {"quantity": "the mean energy of O(surface) + H₂S(g) → S(surface) + H₂O(g), with the RPA, in eV", "methods_and_checks": ["r²SCAN+rVV10, as for the other mean energy. The RPA is exact exchange and the random-phase approximation's correlation on PBEsol's orbitals, in the DFT code, as single points without spin on the r²SCAN+rVV10 structures, and rSE adds renormalised single excitations. The slabs have one shifted k-point, or 2×2 where that needed a large correction, and 10 Å or more of vacuum, and the response a cutoff of 200 eV, with the DFT code's own corrections for the mesh and that cutoff. A 2×2 mesh moved three such energies by at most 2%, and six with large corrections by 1 to 22% (about 0.02 eV at most). 400 eV moved three on Si(100) by about 1%. These values haven't been checked against measurements."], "members": [{"member": "0.8 per nm², or 1/9 for each (1×1) cell of the unreconstructed face", "note": "rSE may overbind on a metal with an empty d shell: against 13 measured adsorptions on TiO₂ it did so by a mean 29% (0.23 eV), where the plain RPA erred by 8%.", "r²SCAN+rVV10": -0.11, "RPA": -0.21, "RPA+rSE": -0.01}, {"member": "1.5 per nm², or 2/9 for each (1×1) cell of the unreconstructed face", "note": "rSE may overbind on a metal with an empty d shell: against 13 measured adsorptions on TiO₂ it did so by a mean 29% (0.23 eV), where the plain RPA erred by 8%.", "r²SCAN+rVV10": -0.13, "RPA": -0.22, "RPA+rSE": -0.01}, {"member": "3.1 per nm², or 4/9 for each (1×1) cell of the unreconstructed face", "note": "rSE may overbind on a metal with an empty d shell: against 13 measured adsorptions on TiO₂ it did so by a mean 29% (0.23 eV), where the plain RPA erred by 8%.", "r²SCAN+rVV10": -0.13, "RPA": -0.22, "RPA+rSE": -0.01}, {"member": "5.4 per nm², or 7/9 for each (1×1) cell of the unreconstructed face", "note": "rSE may overbind on a metal with an empty d shell: against 13 measured adsorptions on TiO₂ it did so by a mean 29% (0.23 eV), where the plain RPA erred by 8%.", "r²SCAN+rVV10": -0.12, "RPA": -0.22, "RPA+rSE": -0.0}, {"member": "7.0 per nm², or 1 for each (1×1) cell of the unreconstructed face", "note": "rSE may overbind on a metal with an empty d shell: against 13 measured adsorptions on TiO₂ it did so by a mean 29% (0.23 eV), where the plain RPA erred by 8%.", "r²SCAN+rVV10": -0.12, "RPA": -0.22, "RPA+rSE": -0.0}], "agreement": {"margin": 0.03, "all methods": {"on_each_member's_sign": {"agree": 0, "disagree": 0, "too_close_to_tell": 5}, "on_each_pair's_order": {"agree": 0, "disagree": 0, "too_close_to_tell": 10}}, "RPA against r²SCAN+rVV10": {"on_each_member's_sign": {"agree": 5, "disagree": 0}, "on_each_pair's_order": {"agree": 0, "disagree": 0, "too_close_to_tell": 10}, "mean_difference": -0.096, "mean_absolute_difference_as_percent_of_the_mean_size": 78.7, "mean_absolute_difference_in_changes_between_members_as_percent_of_their_mean_size": null}, "RPA+rSE against r²SCAN+rVV10": {"on_each_member's_sign": {"agree": 0, "disagree": 0, "too_close_to_tell": 5}, "on_each_pair's_order": {"agree": 0, "disagree": 0, "too_close_to_tell": 10}, "mean_difference": 0.116, "mean_absolute_difference_as_percent_of_the_mean_size": 95.1, "mean_absolute_difference_in_changes_between_members_as_percent_of_their_mean_size": null}}}]}